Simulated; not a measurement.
{"formula": "Li2Ca2P6O18·8H2O", "space_group": "P-1", "property": "a calculation that gave no result", "of": {"calculation": "Bader's analysis"}, "method": {"name": "Bader's analysis, for the crystal as relaxed in r²SCAN", "program": "dft"}, "notes": ["The remaining notes are on the crystal's structure and ground state.", "The gap in r²SCAN is typically 20 to 30% too narrow, by our tests."], "structure": {"cell": {"a": 7.218, "b": 7.586, "c": 10.172, "alpha": 85.73, "beta": 74.38, "gamma": 78.58}, "sites": [["Li", "1a", 0, 0, 0], ["Li", "1g", 0, 0.5, 0.5], ["Ca", "2i", 0.172, 0.193, 0.2403], ["H", "2i", 0.068, 0.2607, 0.7907], ["H", "2i", 0.0876, 0.6347, 0.0905], ["H", "2i", 0.1529, 0.3439, 0.9778], ["H", "2i", 0.1749, 0.178, 0.5522], ["H", "2i", 0.2981, 0.2957, 0.5956], ["H", "2i", 0.3064, 0.8613, 0.0921], ["H", "2i", 0.3499, 0.3858, 0.988], ["H", "2i", 0.359, 0.9815, 0.9651], ["P", "2i", 0.2554, 0.8041, 0.4857], ["P", "2i", 0.334, 0.8014, 0.7483], ["P", "2i", 0.4097, 0.5475, 0.2687], ["O", "2i", 0.02, 0.2622, 0.8903], ["O", "2i", 0.0997, 0.7042, 0.5627], ["O", "2i", 0.1214, 0.8561, 0.8148], ["O", "2i", 0.1649, 0.2794, 0.6081], ["O", "2i", 0.2045, 0.9711, 0.4075], ["O", "2i", 0.2146, 0.3886, 0.0413], ["O", "2i", 0.2446, 0.4492, 0.3259], ["O", "2i", 0.2672, 0.9827, 0.0553], ["O", "2i", 0.3765, 0.8487, 0.5867], ["O", "2i", 0.3823, 0.5851, 0.7512], ["O", "2i", 0.4164, 0.6566, 0.1407], ["O", "2i", 0.429, 0.667, 0.388], ["O", "2i", 0.4788, 0.8733, 0.7987]], "relaxed_in": "r²SCAN", "starting_structure": "a measured one from the Crystallography Open Database"}, "ground_state": {"method": "r²SCAN", "program": "dft", "energy_above_hull_meV_per_atom": 28, "magnetic_order": "none"}, "notes_on_the_results": {"notes": ["The DFT code has no result, since this run didn't finish."]}, "run_times": {"this_calculation": ["r²SCAN single point with Bader charges, stopped by an error, 3 runs (52 atoms, 75 k-points): 3.6 to 6.3 min each on 16 vCPUs (AMD EPYC), summing to 15 min."]}}